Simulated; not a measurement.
{"formula": "BaNiIrO6", "space_group": "P312", "property": "Mössbauer parameters", "of": {"nucleus": "193Ir"}, "method": {"name": "r²SCAN", "program": "dft", "known_error": "These runs use the DFT code's usual PAW data, as the ground state did."}, "notes": ["Those differ slightly, which adds to the error of any difference between the runs, and can by itself fail a check.", "The hyperfine field rests on the calculated magnetic order, leaves out its orbital and dipolar parts, which can be as large, and isn't given as a value. It has hardly been tested at this nucleus, and may be several times off.", "Spin–orbit coupling is left out, which can move the gradients at and beside Ir. In our tests it moved some heavy elements' by next to nothing, and Bi's in Bi₂Se₃ by over half.", "The gradients are those of the magnetic state, whose order, uneven filling of the orbitals or slight distortion can give a site a gradient or an asymmetry that the structure's symmetry forbids.", "The gradient at Ir depends on how its open d shell is filled, which spin–orbit coupling, left out here, can change. In our tests on four salts of Fe with nearly degenerate d orbitals, the splittings were mostly 1.6 to 3 times too large.", "The remaining notes are on the crystal's structure and ground state.", "The magnetic orders were compared without spin–orbit coupling, which is strong on Ir, and can change which is lowest.", "r²SCAN+U can choose the wrong magnetic order, or give one to a crystal that really has none."], "caution": "The crystal's structure or ground state is in some doubt; see the notes after the results.", "values": {"sites": {"Ir": {"isomer_shift_mm_per_s": 0.9, "quadrupole_splitting_mm_per_s": 1.64, "Vzz_1e21_V_per_m2": 10.6, "asymmetry": 0.06, "Vzz_axis": "along c", "contact_hyperfine_field_T": null}}}, "structure": {"cell": {"a": 5.035, "c": 5.815}, "sites": [["Ba", "1a", 0, 0, 0], ["Ni", "1d", "1/3", "2/3", 0.5], ["Ir", "1f", "2/3", "1/3", 0.5], ["O", "6l", 0.3713, -0.0082, 0.6799]], "relaxed_in": "r²SCAN+U (U = 2.4 eV on Ni)", "starting_structure": "a calculated one from the Alexandria database"}, "ground_state": {"method": "r²SCAN+U", "program": "dft", "energy_above_hull_meV_per_atom": 64, "magnetic_order": "antiferromagnetic"}, "notes_on_the_results": {"notes": ["The parameters are for atoms at rest. Velocities are for the γ ray of 73 keV. They are calculated without the U, on the structure and in the magnetic order that r²SCAN+U gave. The splitting has the sign of eQVzz, for the ground level's tabulated quadrupole moment Q of +751 mb (Stone, IAEA, INDC(NDS)-0833, 2021).", "At Ir the calculation gives a contact hyperfine field of size 82.9 T.", "By Löwdin's projections in the DFT code, Ir's d orbitals hold 6.56 electrons, and dxy + dx²−y² − (dxz + dyz)/2 − dz² is −0.01, with z along the axis of Vzz. These counts move charge from anions to cations, so they compare only between sites with like neighbours, and to about 0.03 electron. A positive imbalance makes Vzz more positive, but uneven p orbitals, which aren't counted, often outweigh it.", "The isomer shift is against Ir metal, from the density at the nucleus by a straight line that is fitted to the measured shifts of 7 sites. So few sites make the known error itself unsure, and five of them are complex ions, which we calculated in salts of our own choice.", "The remaining notes are on the crystal's structure and ground state.", "In its magnetic order, a distortion shifts atoms by up to 0.01 Å, which is averaged out in the structure that is given.", "The crystal has moments on Ir, which has no U, and in our tests on such compounds the gap in r²SCAN+U was typically a third of HSE06's."]}, "run_times": {"this_property": ["r²SCAN single point with electric field gradients (36 atoms, 72 k-points, spin-polarised): 1.7 min on 16 vCPUs (Intel Xeon).", "r²SCAN single point, 2 runs (36 atoms, spin-polarised): 20 s (18 k-points) and 44 s (72 k-points) on 16 vCPUs (AMD EPYC).", "r²SCAN single point (36 atoms, 72 k-points, spin-polarised): 5.2 min on 16 vCPUs (AMD EPYC).", "Together these used 2.1 vCPU-hours."]}}